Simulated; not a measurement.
{"formula": "LaFeC", "space_group": "Fmmm", "property": "magnetic moments under pressure", "method": {"name": "r²SCAN+rVV10, from cells of slightly less and more volume with the shape and atoms relaxed, at 0 K", "program": "dft", "known_error": "In our tests of r²SCAN on three strongly magnetic metals, the net moment's fall with pressure was within 12% of the measured one in two of them, but three times too small in YFe₂, and in 29 crystals whose d ln m/d ln V was 1 or more, another meta-GGA found no magnetic order in half, and typically differed by a factor of two in the rest."}, "notes": ["The remaining notes are on the crystal's structure and ground state.", "r²SCAN puts the magnetic metals Cr, Fe and Co too low in energy beside many of their compounds, so one that has been made can seem unstable, most of all where that element is among its competing phases.", "r²SCAN+rVV10 can give a metal moments that are too large, or that the real one lacks, and can choose the wrong order."], "caution": "The crystal's structure or ground state is in some doubt; see the notes after the results.", "values": {"log_moment_slope_with_log_volume": 2.14, "hydrostatic_bulk_modulus_GPa": 63.9}, "structure": {"cell": {"a": 4.74, "b": 4.857, "c": 17.499}, "sites": [["La", "8i", 0, 0, 0.1072], ["Fe", "8f", 0.25, 0.25, 0.25], ["C", "8i", 0, 0, 0.3096]], "relaxed_in": "r²SCAN+rVV10", "starting_structure": "a guess, made by putting other elements into another crystal's structure, and relaxing or resizing it with learned potentials"}, "ground_state": {"method": "r²SCAN+rVV10", "program": "dft", "energy_above_hull_meV_per_atom": 104, "magnetic_order": "antiferromagnetic"}, "notes_on_the_results": {"notes": ["With 2% less and more volume (steps of 0.02 in ln V), and the shape and atoms relaxed, in the same magnetic order, the pressure changes by +1.35 and −1.21 GPa, which is a bulk modulus of 63.9 GPa. Each 1% of volume changes a by 0.17%, b by 0.23% and c by 0.61%.", "The integral of the spin density's size, which is 0.51 μB per atom, changes by −4.38% when squeezed and by +4.17% when stretched, so d ln m/d ln V is 2.14.", "The remaining notes are on the crystal's structure and ground state.", "The crystal's relaxation moved far from the starting structure.", "The crystal's relaxation began in space group C2/m with 6 atoms in the primitive cell, and ended within 0.03 Å of the higher symmetry of space group Fmmm.", "The crystal's strongest bonds, judged by their lengths, formed layers before its relaxation, and now form a three-dimensional network.", "Another structure of this formula, one from Alexandria in space group C2/m, lies 15 meV per atom below the crystal."]}, "run_times": {"this_property": ["r²SCAN+rVV10 relaxation in a fixed cell, 7 runs (12 atoms, 450 k-points, spin-polarised): from 35 s (1 step) to 64 s (5 steps) on 16 vCPUs (AMD EPYC), summing to 6.2 min."]}}